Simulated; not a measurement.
{"formula": "Mg2InSn", "space_group": "P4/mmm", "property": "electric field gradients and quadrupole couplings", "method": {"name": "r²SCAN", "program": "dft", "known_error": "In our tests on 74 crystals, 83 quadrupole couplings of various elements lay typically 10% from the measured ones, and within 25% four times in five, though small ones can be far off."}, "notes": ["The gradients are for atoms at rest. Vzz is the tensor's principal value of largest size. A coupling is the size of eQVzz/h, for the isotope's tabulated quadrupole moment Q (Stone, IAEA, INDC(NDS)-0833, 2021).", "Spin–orbit coupling is left out, which can move the gradients at and beside In and Sn. In our tests it moved some heavy elements' by next to nothing, and Bi's in Bi₂Se₃ by over half."], "caution": "Some of these results are doubtful; see the notes after them.", "structure": {"cell": {"a": 4.621, "c": 4.321}, "sites": [["Mg", "2e", 0, 0.5, 0.5], ["In", "1a", 0, 0, 0], ["Sn", "1c", 0.5, 0.5, 0]], "relaxed_in": "r²SCAN", "starting_structure": "a calculated one from the Alexandria database"}, "values": {"sites": {"Mg": {"Vzz_1e21_V_per_m2": 0.04, "asymmetry": 0.5, "isotope": "25Mg", "quadrupole_coupling_size_MHz": 0.206, "highest_NQR_line_MHz": 0.059}, "In": {"Vzz_1e21_V_per_m2": -5.53, "asymmetry": 0.0, "Vzz_axis": "along c", "isotope": "115In", "quadrupole_coupling_size_MHz": 103, "highest_NQR_line_MHz": 17.2}, "Sn": {"Vzz_1e21_V_per_m2": -10.2, "asymmetry": 0.0}}}, "ground_state": {"method": "r²SCAN", "program": "dft", "energy_above_hull_meV_per_atom": 82, "magnetic_order": "none"}, "notes_on_the_results": {"notes": ["By Löwdin's projections, In's p orbital along the axis of Vzz holds 1.11 electrons, and the two across it 0.80 each on average. These counts move charge from anions to cations, so they compare only between sites with like neighbours, and to about 0.03 electron. In our tests such counts followed large changes of a gradient, but not always those of about 10%.", "At Mg and Sn, a coarser mesh of k-points may change the gradient by up to a quarter, or by 0.04 × 10²¹ V/m² where it is small."]}, "run_times": {"this_property": ["r²SCAN single point with electric field gradients (4 atoms, 10,404 k-points): 12 s on 16 vCPUs (AMD EPYC).", "r²SCAN single point with electric field gradients (4 atoms, 4,312 k-points): 19 s on 4 vCPUs (AMD EPYC).", "r²SCAN single point (4 atoms, 2,200 k-points): 15 s on 4 vCPUs (AMD EPYC).", "Together these used 5.5 vCPU-minutes."]}}